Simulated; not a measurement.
{"formula": "La6ZnGa3", "space_group": "P2_1/m", "property": "Bader charges", "method": {"name": "r²SCAN, with Bader's analysis of the density", "program": "our DFT code", "known_error": "In our tests on over 100 crystals, our DFT code's and VASP's mean charges of an element differed by 0.01 e in the median, and by about 0.3 e at most, in perchlorates, where our DFT code's match a calculation with all the electrons."}, "notes": ["Sites are numbered by element in the order of the structure's list, and are given only where an element's atoms differ by 0.05 e or more.", "A Bader charge is not an oxidation state: in a salt it's usually smaller, and in an alloy it also counts how the atoms share the space.", "Our own script averages the atoms' charges, and gives any maximum of the density on a bond between two like atoms of a non-metal or metalloid to those atoms.", "Electrons between the atoms, as in an electride, count as an atom's unless the density has a maximum there."], "values": {"mean_charges_e": {"La": 0.94, "Zn": -1.42, "Ga": -1.4}, "charges_of_unlike_sites_e": {"La1": 1.13, "La2": 1.09, "La3": 0.59, "La4": 0.73, "La5": 1.03, "La6": 1.06, "Ga1": -1.33, "Ga2": -1.53, "Ga3": -1.36}, "mean_basin_volumes_Å3": {"La": 26.9, "Zn": 30.2, "Ga": 30.7}}, "structure": {"cell": {"a": 9.547, "b": 5.249, "c": 11.786, "beta": 106.32}, "sites": [["La", "2e", 0.021, 0.25, 0.4059], ["La", "2e", 0.2475, 0.25, 0.9953], ["La", "2e", 0.3836, 0.25, 0.3547], ["La", "2e", 0.3947, 0.25, 0.6178], ["La", "2e", 0.6549, 0.25, 0.1718], ["La", "2e", 0.8514, 0.25, 0.8238], ["Zn", "2e", 0.5494, 0.25, 0.8855], ["Ga", "2e", 0.1316, 0.25, 0.7189], ["Ga", "2e", 0.7279, 0.25, 0.5328], ["Ga", "2e", 0.9656, 0.25, 0.1155]], "relaxed_in": "r²SCAN", "starting_structure": "a calculated one from the Alexandria database"}, "ground_state": {"method": "r²SCAN", "program": "our DFT code", "energy_above_hull_meV_per_atom": 59, "magnetic_order": "none"}, "run_times": {"this_property": ["Our DFT code, r²SCAN single point with Bader charges (20 atoms, 168 k-points): 39 s on 16 vCPUs (AMD EPYC)."]}}